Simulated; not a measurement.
{"formula": "CaSnSb2", "space_group": "I4/mcm", "property": "plasma frequency and Fermi velocity", "method": {"name": "r²SCAN+rVV10", "program": "The DFT code and BoltzTraP2 26.3.1", "known_error": "In our tests on 28 metals, its plasma frequencies missed the measured ones by 13% in the median and were mostly too high, most of all in the magnets Fe and FeSn, at 1.7 and 2.6 times the measured."}, "notes": ["BoltzTraP2 interpolated the bands from 574 irreducible k-points. The sums over the Fermi surface are at 300 K, without spin–orbit coupling. The plasma frequency is Drude's, unscreened. All electrons are taken to have one mean free path λ, which isn't calculated. Correlations that make electrons heavier are left out."], "values": {"plasma_frequency_eV": 2.09, "rms_fermi_velocity_1e5_m_per_s": 4.76, "resistivity_times_mean_free_path_1e-16_ohm_m2": 59.5, "lowest_plasma_frequency_eV": 2.03, "highest_plasma_frequency_eV": 2.22, "resistivity_times_mean_free_path_along_best_axis_1e-16_ohm_m2": 57.3, "resistivity_times_mean_free_path_along_worst_axis_1e-16_ohm_m2": 60.7}, "structure": {"cell": {"a": 8.071, "c": 7.095}, "sites": [["Ca", "4a", 0, 0, 0.25], ["Sn", "4b", 0, 0.5, 0.25], ["Sb", "8h", 0.1983, 0.6983, 0]], "relaxed_in": "r²SCAN+rVV10", "starting_structure": "a calculated one from the Alexandria database"}, "ground_state": {"method": "r²SCAN+rVV10", "program": "dft", "energy_above_hull_meV_per_atom": 37, "magnetic_order": "none"}, "notes_on_the_results": {"notes": ["The plasma frequency is 2.03 eV in the ab plane and 2.22 along c, with a root mean square of 2.09. On their own k-mesh, these sums have 0.21 states per eV and atom at the Fermi level.", "The resistivity times λ is 60.7 × 10⁻¹⁶ Ω m² in the ab plane and 57.3 along c, with a harmonic mean of 59.5."]}, "run_times": {"this_property": ["r²SCAN+rVV10 single point with band energies (8 atoms, 192 k-points, bands at 40 k-points): 17 s on 4 vCPUs (AMD EPYC).", "r²SCAN+rVV10 single point with band energies, 6 runs (8 atoms, 192 k-points): from 11 s (bands at 94 k-points) to 30 s (bands at 574 k-points) on 16 vCPUs, summing to 1.9 min.", "BoltzTraP2, band interpolation and Boltzmann transport, 4 runs (8 atoms): from 4 s (6 bands, 40 irreducible k-points) to 6 s (6 bands, 574 irreducible k-points) on 4 vCPUs (AMD EPYC), summing to 19 s.", "Together these used 33 vCPU-minutes."]}}